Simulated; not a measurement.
{"formula": "SmAuAl", "space_group": "Pnma", "property": "surface energy and work function", "of": {"face": "(1 0 1)", "termination": "Sm2Au, with Al at 0.27 Å beneath it as cut"}, "method": {"name": "r²SCAN on a slab", "program": "our DFT code", "known_error": "In our r²SCAN tests, work functions were 0.2 eV too low on average and up to 0.7 (37 faces of 16 crystals), and five elements' mean surface energies within 21% of measurement; compounds' are untested."}, "notes": ["The surface stress is rough: in our test on one face of a metal, it went from 0.8 to 1.9 N/m with the mesh and the thickness.", "The cut breaks 12.4 Sm–Al (3.28 to 3.38 Å), 12.4 Sm–Au (3.08 to 3.26 Å), 12.4 Sm–Sm (3.78 to 3.80 Å) and 4.1 Au–Al (2.70 Å) bonds per nm², for the two new faces together.", "The slab is bare and stoichiometric. A learned potential (PET-OMat) chose its cut and starting positions, from which r²SCAN relaxed it. A reconstruction may have been missed, and no other thickness was tried.", "The values leave out spin–orbit coupling.", "The remaining notes are on the crystal's structure and ground state.", "Sm is calculated as trivalent, with its 4f electrons held in the core, so their moment and levels are left out. Its PAW file is pslibrary's, regenerated with an added f projector that was set by agreement with VASP.", "The ground state's values with spin–orbit coupling are our DFT code's without it, plus the changes that VASP finds in r²SCAN, since our DFT code can't add it with our PAW files that hold 4f electrons in the core."], "caution": "The crystal's structure or ground state is in some doubt; see the notes after the results.", "values": {"surface_energy_J_per_m2": 1.06, "work_function_eV": 2.99, "tensile_surface_stress_averaged_over_directions_N_per_m": 0.5, "outer_atoms_move_out_from_slab_middle_A": {"Sm": -0.07, "Au": -0.38}}, "structure": {"cell": {"a": 7.373, "b": 4.51, "c": 7.782}, "sites": [["Sm", "4c", 0.0082, 0.25, 0.1967], ["Au", "4c", 0.2924, 0.25, 0.9067], ["Al", "4c", 0.1728, 0.25, 0.5793]], "relaxed_in": "r²SCAN", "starting_structure": "a calculated one from the Materials Project", "slab": {"atoms": 24, "thickness_A": 10.7, "surface_cell": {"a": 4.51, "b": 10.72, "gamma": 90.0}}}, "ground_state": {"method": "r²SCAN", "program": "our DFT code", "energy_above_hull_meV_per_atom": 0, "magnetic_order_without_4f_moments": "none"}, "notes_on_the_results": {"notes": ["The remaining notes are on the crystal's structure and ground state.", "Learned potentials relaxed some other structures of this formula and put them higher, and DFT didn't calculate them, so one may still be lower."]}, "run_times": {"this_property": ["The learned potential PET-OMat, first guess at the structure, which DFT may not use (12 atoms): 8 s on 4 vCPUs (Intel Xeon).", "The learned potential PET-OMat, screening and relaxations of candidate slabs, 3 runs (at most 112 atoms): from 48 s (1 face) to 4.6 min (14 faces) on 16 vCPUs (AMD EPYC), summing to 6.3 min.", "Our DFT code, r²SCAN relaxation in a fixed cell (24 atoms, 32 k-points, cell with vacuum, 5 steps): 79 s on 4 vCPUs (Intel Xeon 6975P-C).", "Our DFT code, r²SCAN relaxation in a fixed cell, 3 runs (24 atoms, 40 k-points, cell with vacuum): from 24 s (4 steps) to 36 s (6 steps) on 16 vCPUs (AMD EPYC), summing to 93 s.", "Our DFT code, r²SCAN single point, 2 runs: 61 s (12 atoms, 936 k-points) and 1.8 min (24 atoms, 72 k-points, cell with vacuum) on 4 vCPUs.", "Our DFT code, r²SCAN single point, 5 runs: from 16 s (12 atoms, 756 k-points) to 38 s (24 atoms, 96 k-points, cell with vacuum) on 16 vCPUs (AMD EPYC), summing to 2.2 min.", "Together these used 3.0 vCPU-hours.", "These runs were for 4 cuts of its faces together."]}}